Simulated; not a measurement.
{"formula": "Bi6FeNb3O18", "space_group": "P1", "property": "relaxed structure and formation energy", "method": {"name": "r²SCAN+U (U = 2.5 eV on Fe)", "program": "dft", "known_error": "On oxides and halides with a U in our tests, it missed measured formation enthalpies by 0.03 eV per atom and volumes by 1% on average. Its competing phases and elements may have used one too. Put on one zero, their energies agreed within 0.13 meV per atom in nine of ten, but about one magnetic run in fifty ended in another state."}, "notes": ["The values with spin–orbit coupling rest on a further run, with no atom moved and the spins started along c. All the others leave it out. In our tests on four compounds of Pb, formation energies lay 0.12 eV per atom below measured enthalpies on average without the coupling, and 0.03 below with it.", "The hull is built from a list of measured and predicted phases of these elements, in the same method. Most of those were relaxed by a learned potential and then loosely by DFT, which in a few left the potential's cell as it was.", "The energies of the metals with a U, and of O₂, F₂ and Cl₂, each have a shift that is fitted to measured formation enthalpies.", "A label such as Bi1 counts that element's sites, in the structure's order.", "Our list of phases has no other structure of this formula, so none was compared.", "The relaxed crystal is itself among the listed phases, one from the Materials Project.", "Its gap is called direct or indirect in the zone of the magnetic cell, which is twice as large as the crystal's primitive cell and folds its bands.", "In our tests on oxides, the gap in r²SCAN with a U missed measured ones by 0.5 eV on average, and was about as often too wide as too narrow.", "r²SCAN+U can choose the wrong magnetic order, or give one to a crystal that really has none."], "structure": {"cell": {"a": 5.44, "b": 5.501, "c": 13.093, "alpha": 90.2, "beta": 101.65, "gamma": 90.24}, "sites": [["Bi", "1a", 0, 0, 0], ["Bi", "1a", 0.0399, 0.5111, 0.1948], ["Bi", "1a", 0.2661, 0.509, 0.6153], ["Bi", "1a", 0.4432, 0.4691, -0.0043], ["Bi", "1a", 0.5887, 0.99, 0.1997], ["Bi", "1a", 0.7448, 1.0124, 0.6157], ["Fe", "1a", 0.3341, 0.0652, 0.7767], ["Nb", "1a", 0.1676, 0.0591, 0.4279], ["Nb", "1a", 0.6678, 0.561, 0.4285], ["Nb", "1a", 0.8417, 0.5696, 0.7793], ["O", "1a", 0.026, 0.305, 0.7303], ["O", "1a", 0.0282, 0.0651, 0.2878], ["O", "1a", 0.0944, 0.7959, 0.7327], ["O", "1a", 0.247, 0.2742, 0.1003], ["O", "1a", 0.2697, 0.7697, 0.1008], ["O", "1a", 0.329, 0.1111, 0.5989], ["O", "1a", 0.3455, 0.0947, 0.921], ["O", "1a", 0.3699, 0.3777, 0.4253], ["O", "1a", 0.4648, 0.8795, 0.4281], ["O", "1a", 0.5278, 0.3925, 0.7676], ["O", "1a", 0.6435, 0.8851, 0.7673], ["O", "1a", 0.6665, 0.5897, 0.2877], ["O", "1a", 0.6707, 0.6074, 0.5977], ["O", "1a", 0.7505, 0.2745, 0.1006], ["O", "1a", 0.7781, 0.7738, 0.1031], ["O", "1a", 0.9064, 0.3067, 0.468], ["O", "1a", 0.968, 0.5627, 0.9194], ["O", "1a", 0.9698, 0.8057, 0.4714]], "relaxed_in": "r²SCAN+U (U = 2.5 eV on Fe)", "before_relaxation": {"source": "a calculated one from the Materials Project", "space_group": "P1", "cell": {"a": 5.493, "b": 5.55, "c": 13.239, "alpha": 90.4, "beta": 101.63, "gamma": 90.12}, "sites": [["Bi", "1a", 0, 0, 0], ["Bi", "1a", 0.0288, 0.5105, 0.1983], ["Bi", "1a", 0.2712, 0.4948, 0.6172], ["Bi", "1a", 0.438, 0.478, 0.0004], ["Bi", "1a", 0.5815, 0.9972, 0.1977], ["Bi", "1a", 0.7512, 0.9991, 0.6184], ["Fe", "1a", 0.3379, 0.0541, 0.7802], ["Nb", "1a", 0.1713, 0.0464, 0.4293], ["Nb", "1a", 0.6687, 0.5471, 0.4292], ["Nb", "1a", 0.8463, 0.5579, 0.7813], ["O", "1a", 0.0318, 0.2878, 0.7331], ["O", "1a", 0.0337, 0.0626, 0.2877], ["O", "1a", 0.1029, 0.78, 0.7328], ["O", "1a", 0.2488, 0.2693, 0.1053], ["O", "1a", 0.2644, 0.7661, 0.1043], ["O", "1a", 0.3365, 0.0948, 0.601], ["O", "1a", 0.3414, 0.0811, 0.9242], ["O", "1a", 0.365, 0.3726, 0.4284], ["O", "1a", 0.4741, 0.8718, 0.4283], ["O", "1a", 0.5342, 0.3773, 0.7715], ["O", "1a", 0.6513, 0.875, 0.7717], ["O", "1a", 0.6631, 0.5647, 0.287], ["O", "1a", 0.6733, 0.5938, 0.6009], ["O", "1a", 0.7487, 0.2697, 0.1006], ["O", "1a", 0.7652, 0.7662, 0.1007], ["O", "1a", 0.903, 0.2871, 0.4707], ["O", "1a", 0.9769, 0.5586, 0.9227], ["O", "1a", 0.9784, 0.7853, 0.4706]]}}, "values": {"formation_energy_eV_per_atom": -2.07, "energy_above_hull_meV_per_atom": 0, "band_gap_eV": 2.7, "gap_is_direct": false, "least_direct_gap_eV": 2.76, "density_g_per_cm3": 8.12, "volume_Å3_per_atom": 13.71, "magnetic_order": "antiferromagnetic", "kind_of_order_is_decided_in_this_method": true, "net_moment_μB_per_formula_unit": 0.0, "formation_energy_with_spin_orbit_eV_per_atom": -1.968, "band_gap_with_spin_orbit_eV": 2.64, "dimensions_of_bonding": 3, "is_polar": true, "nearest_neighbours_Å": {"Nb–O": 1.83, "Fe–O": 1.88, "Bi–O": 2.15}, "neighbours": {"Bi1, Bi2, Bi4 and Bi5": "6 O at 2.15 to 2.75 Å [more O from 3.14 Å]", "Bi3 and Bi6": "8 O at 2.23 to 2.80 Å [3 more O at 3.25 to 3.34 Å]", "Fe": "6 O at 1.88 to 2.34 Å [FeO₆ octahedron, uneven bonds, angles 76 to 104°]", "Nb1 and Nb2": "6 O at 1.84 to 2.25 Å [NbO₆ octahedron, uneven bonds, angles 79 to 102°]", "Nb3": "6 O (5 at 1.83 to 2.04 and 1 at 2.38 Å) [NbO₆ octahedron, uneven bonds, angles 76 to 102°]", "O1 and O3": "1 Nb at 1.95 to 2.03 Å, 1 Fe at 1.98 to 2.13 Å (Nb–O–Fe 143 to 144°) and 2 Bi at 2.45 to 2.51 Å", "O2, O12 and O17": "1 Nb at 1.83 to 1.85 Å and 2 Bi at 2.47 to 2.75 Å", "O4 and O15": "4 Bi (3 at 2.15 to 2.34 and 1 at 2.58 to 2.65 Å)", "O5 and O14": "4 Bi at 2.18 to 2.57 Å", "O6": "2 Bi at 2.23 and 2.30 Å, 1 Nb at 2.25 Å and 1 Fe at 2.34 Å", "O7": "1 Fe at 1.88 Å and 2 Bi at 2.29 and 2.38 Å", "O8 and O9": "2 Nb at 1.90 to 2.07 Å (154° apart) and 1 Bi at 2.71 to 2.75 Å", "O10 and O11": "1 Nb at 1.94 to 2.04 Å, 1 Fe at 1.98 to 2.10 Å and 1 Bi at 2.28 to 2.30 Å", "O13": "2 Nb at 2.23 and 2.38 Å and 2 Bi at 2.27 and 2.32 Å", "O16 and O18": "2 Nb at 1.91 to 2.11 Å (147 to 150° apart) and 2 Bi at 2.69 to 2.80 Å"}, "shortest_distances_of_other_pairs_Å": {"Bi–Fe": 3.21, "Bi–Nb": 3.22, "Bi–Bi": 3.53, "Fe–Nb": 3.82, "Nb–Nb": 3.85}, "lowest_mixture_of_other_formulas": [{"formula": "Bi4Nb2O11", "space_group": "P-1", "share_of_atoms": 0.911, "formation_energy_eV_per_atom": -2.105, "structure_is_by_analogy": true}, {"formula": "Fe2O3", "space_group": "R-3c", "share_of_atoms": 0.089, "formation_energy_eV_per_atom": -1.703, "structure_is_from": "the Materials Project"}], "energy_above_that_mixture_meV_per_atom": -1}, "notes_on_the_results": {"notes": ["DFT reaches this structure both by itself and after a learned potential has taken the relaxation's first steps. No distortion of lower symmetry was looked for, except any that an order of spins or orbitals brings, so the crystal may be unstable against one.", "Through its 6 to 8 O, each Bi shares faces with 0 to 1 Fe and 0 to 2 Nb, edges with 2 to 6 Bi, 0 to 2 Fe and 0 to 4 Nb, and corners with 2 Bi, 0 to 1 Fe and 1 to 2 Nb. Through its 6 O, Fe shares a face with 1 Bi, edges with 2 Bi, and corners with 3 Bi and 5 Nb. Through its 6 O, Nb1 shares a face with 1 Bi, edges with 2 Bi, and corners with 3 Bi, 1 Fe and 4 Nb (Nb–O–Nb 147 to 154°). Through its 6 O, Nb2 shares a face with 1 Bi, edges with 2 Bi, and corners with 3 Bi and 5 Nb (Nb–O–Nb 147 to 155°). Through its 6 O, Nb3 shares a face with 1 Bi, edges with 2 Bi, and corners with 3 Bi, 4 Fe and 1 Nb (Nb–O–Nb 155°).", "The formation energy is relative to rhombohedral Bi, Fe's fitted energy, bcc Nb and O₂'s fitted energy.", "Occupations of the d shells' natural orbitals, out of 1 for each spin, with U = 2.5 eV on Fe: Fe, majority 1.00 × 3, 0.99 × 2 and minority 0.25, 0.22, 0.12, 0.11, 0.09."]}, "run_times": {"relaxation_and_ground_state": ["The learned potential PET-OMat, first guess at the structure, which DFT may not use (28 atoms): 10 s on 4 vCPUs (Intel Xeon).", "r²SCAN+U single point, 20 runs: from 17 s (28 atoms, 30 k-points, light settings) to 2.8 min (56 atoms, 60 k-points, spin-polarised) on 16 vCPUs (AMD EPYC), summing to 15 min.", "r²SCAN+U relaxation, 2 runs (28 atoms, spin-polarised, 8 steps): 58 s (24 k-points) and 68 s (30 k-points) on 16 vCPUs (AMD EPYC).", "r²SCAN+U single point with band energies, 4 runs (56 atoms, spin-polarised): from 65 s (12 k-points, bands at 14 k-points) to 4.8 min (60 k-points, bands at 51 k-points) on 16 vCPUs (AMD EPYC), summing to 13 min.", "r²SCAN+U+SOC single point with band energies (56 atoms, 12 k-points, bands at 14 k-points): 29 min on 32 vCPUs (AMD EPYC).", "Together these used 24 vCPU-hours."]}}